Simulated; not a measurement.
{"formula": "PdAgAuIn", "space_group": "F-43m", "property": "optical response and colour of a metal", "method": {"name": "r²SCAN", "program": "dft", "known_error": "In our tests on 21 metals, its reflectance near 633 nm missed the measured one by 4 percentage points in the median, but by 19 to 28 in copper, TiN and AuAl₂, and in an earlier test by 38 in VN."}, "notes": ["The spectrum is that of independent particles, without local fields or spin–orbit coupling. The free electrons' damping isn't calculated, but taken as 0.1 eV. The transitions between bands are smeared by 0.1 eV, and their lifetimes, which would smooth peaks and dips, are left out.", "A reflectance is a flat surface's at normal incidence, and the colour is that of its mirror reflection in daylight. They and ε are means over polarisations. The film is free-standing and has that mean ε, and the sunlight is AM1.5G. The sphere is far smaller than the wavelength, and a value for a range is a mean over photon energy. The dip is the lowest clear local minimum from 390 to 750 nm, and its place is only rough.", "r²SCAN puts the filled d bands of Ag and Au too high, so any transitions from them begin too low, in a true metal by some tenths of an eV.", "The lowest plasmon is taken as the first energy at which ε₁ rises through zero with an ε₂ under 2, or under 5 if that zero is sharp."], "structure": {"cell": {"a": 6.536}, "sites": [["Pd", "4a", 0, 0, 0], ["Ag", "4c", 0.25, 0.25, 0.25], ["Au", "4b", 0.5, 0.5, 0.5], ["In", "4d", 0.75, 0.75, 0.75]], "relaxed_in": "r²SCAN", "starting_structure": "a calculated one from the Open Quantum Materials Database"}, "values": {"unscreened_plasma_energy_of_free_electrons_eV": 8.29, "lowest_plasmon_eV": null, "interband_onset_eV": null, "reflectance_percent": {"450 nm": 31, "550 nm": 55, "633 nm": 89, "650 nm": 91}, "permittivity_at_633_nm": {"ε1": -9.6, "ε2": 2.0}, "dip_in_reflectance": {"wavelength_nm": 430, "reflectance_percent": 28}, "interband_ε2": {"0.5 eV": 42, "0.75 eV": 8.9, "1 eV": 3.5, "1.25 eV": 1.8, "1.5 eV": 1.1, "2 eV": 1.3, "3 eV": 6.8, "5 eV": 4.5}, "plasmonic_quality_−ε1/ε2_at_633_nm": 4.9, "colour_CIELAB": {"L*": 82, "a*": 11, "b*": 29, "C*": 31}, "sunlight_absorbed_by_an_opaque_piece_percent": 22, "daylight_through_a_10_nm_film_percent": 60, "absorption_of_a_small_sphere_in_water_um2_per_um3": {"400 to 700 nm": 35, "700 to 1350 nm": 0.84}, "mean_interband_ε2_from_800_to_2500_nm": 7.3}, "ground_state": {"method": "r²SCAN", "program": "dft", "energy_above_hull_meV_per_atom": 41, "magnetic_order": "none"}, "notes_on_the_results": {"notes": ["The mean ε₁ first rises through zero at 2.76 eV, but with an ε₂ of 4.9 that is too damped to count as a plasmon. With such a loss a zero counts only if its width is under a fifth of its energy, and this one's width is 0.78 eV. The mean ε has no plasmon up to 24 eV.", "Up to 8 eV, the mean ε₂ of the transitions between bands has a local peak of 9.9 at 3.4 eV. It is already over 1 at 0.3 eV, the lowest energy that is looked at, so no onset is given. But it falls under 1 higher up. Counting only energies below 5 eV, it stays there longest from 1.57 eV, and that stretch ends at 1.94 eV.", "Between 0.5 and 5 eV, a small sphere of it in water absorbs with its most prominent peak at 2.18 eV, where its cross-section for each volume is 54 μm² per μm³ and ε is −4.7 + 4.0i. By 5 eV that cross-section has risen further, to 91. The sphere's plasmon needs ε₁ near −3.5 and a small ε₂."]}, "run_times": {"this_property": ["r²SCAN single point with independent-particle optics (4 atoms, 1,024 k-points, 63 bands, k·p interpolation between the k-points): 46 s on 4 vCPUs (Intel Xeon)."]}}